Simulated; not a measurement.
{"formula": "C12H19BO3", "space_group": "P-1", "property": "refractive index and optical absorption", "method": {"name": "r²SCAN+rVV10 by independent particles, moved to HSE06's gap, without excitons, local fields, phonons or spin–orbit coupling", "program": "dft", "known_error": "In our tests on three crystals of molecules or rare-gas atoms the refractive index was 6 to 9% too high, partly because their relaxed cells are denser than the measured ones."}, "notes": ["Local fields, which are strong in a molecule or a molecular ion, would lower the index most along its bonds, and can halve the birefringence, though they hardly changed a carbonate's.", "The onsets rest on HSE06's gap, which is too narrow in such crystals, and leave out excitons, which lower a real edge and so take back much of that error, or reverse it. In our two tests, that gap lay 0.3 and 0.4 eV above the measured edge of absorption.", "Coordinates of k are in the reciprocal axes of the conventional cell.", "The remaining notes are on the crystal's structure and ground state.", "In a crystal of molecules, the gap in r²SCAN+rVV10 was typically 35 to 45% narrower than by G₀W₀ in our tests."], "values": {"refractive_index_at_long_wavelengths": 1.67, "electronic_permittivity": 2.8, "refractive_index_at_589_nm": 1.71, "refractive_index_at_589_nm_by_polarisation": {"at 50° from c": 1.54, "at 30° from a": 1.74, "at 45° from b": 1.83}, "birefringence_at_long_wavelengths": 0.25, "birefringence_at_589_nm": 0.285, "abbe_number": 29, "onset_of_direct_absorption_at_1_per_μm_eV": 4.88, "onset_above_band_gap_eV": 0.09, "onset_of_direct_absorption_at_10_per_μm_eV": 4.92, "direct_absorption_at_589_nm_per_μm": 0, "efficiency_of_an_ideal_solar_cell_0.5_μm_thick_by_direct_absorption_percent": 0.0}, "structure": {"cell": {"a": 4.989, "b": 9.796, "c": 12.622, "alpha": 76.7, "beta": 83, "gamma": 73.85}, "sites": [["C", "2i", -0.0223, 0.1674, 0.4038], ["C", "2i", 0.0444, 0.3076, 0.3411], ["C", "2i", 0.0706, 0.479, 0.8198], ["C", "2i", 0.1417, 0.6166, 0.7533], ["C", "2i", 0.2093, 0.2654, 0.9771], ["C", "2i", 0.2275, 0.9982, 0.128], ["C", "2i", 0.2445, 0.8709, 0.2063], ["C", "2i", 0.2663, 0.4053, 0.9115], ["C", "2i", 0.3905, 0.0903, 0.1354], ["C", "2i", 0.4163, 0.0744, 0.7031], ["C", "2i", 0.4325, 0.9467, 0.779], ["C", "2i", 0.4224, 0.8304, 0.292], ["H", "2i", 0.0194, 0.0872, 0.3523], ["H", "2i", -0.0087, 0.2816, 0.0104], ["H", "2i", 0.0213, 0.3824, 0.3958], ["H", "2i", 0.0811, 0.4041, 0.766], ["H", "2i", 0.1467, 0.4933, 0.1469], ["H", "2i", 0.1256, 0.6915, 0.8079], ["H", "2i", 0.0854, 0.0262, 0.0635], ["H", "2i", 0.1048, 0.118, 0.4742], ["H", "2i", 0.1145, 0.801, 0.2004], ["H", "2i", 0.2425, 0.8136, 0.5664], ["H", "2i", 0.1633, 0.3436, 0.5827], ["H", "2i", 0.2531, 0.183, 0.927], ["H", "2i", 0.2637, 0.2847, 0.3101], ["H", "2i", 0.2506, 0.4791, 0.9666], ["H", "2i", 0.2698, 0.5317, 0.4534], ["H", "2i", 0.2764, 0.0999, 0.6377], ["H", "2i", 0.3612, 0.5902, 0.7219], ["H", "2i", 0.31, 0.8733, 0.7741], ["H", "2i", 0.4831, 0.3814, 0.8777], ["B", "2i", 0.4393, 0.6889, 0.3797], ["O", "2i", 0.2241, 0.6233, 0.3991], ["O", "2i", 0.3328, 0.376, 0.558], ["O", "2i", 0.3926, 0.2169, 0.0649]], "relaxed_in": "r²SCAN+rVV10", "starting_structure": "a measured one from the Crystallography Open Database"}, "ground_state": {"method": "r²SCAN+rVV10", "program": "dft", "energy_above_hull_meV_per_atom": 122, "magnetic_order": "none"}, "notes_on_the_results": {"notes": ["Every transition is moved up by 0.81 eV, which makes the least direct gap 4.87 eV, as in HSE06. The band gap in HSE06 is 4.79 eV, and without phonons nothing is absorbed between the two.", "The transition across r²SCAN+rVV10's least direct gap, at the zone-boundary point k = (0, 0, 0.5), is forbidden or nearly so: its Kane energy 2|p|²/m is under 0.01 eV. The first transition at that point whose mean Kane energy is 1 eV or more lies 0.10 eV higher. But absorption is strong just above that gap, so the transition across the least direct gap doesn't describe the edge.", "Some polarisation reaches 1 per μm at 4.87 eV, and at 5.04 eV all of them do, a spread of 0.18 eV. The first polarisation lies at 33° from a and the last at 51° from c, 90° apart.", "Up to 12 eV, the mean ε₂, smoothed by 0.1 eV, has peaks of 3.7 at 5.1 eV, 2.7 at 6.2 eV and 0.54 at 7.8 eV.", "The remaining notes are on the crystal's structure and ground state.", "Its volume ends 9% smaller than in the measured structure from which it began. The calculation leaves out thermal and zero-point expansion."]}, "run_times": {"this_property": ["HSE06 single point with band energies (70 atoms, 12 k-points, bands at 6 k-points): 26 s on 32 vCPUs (AMD EPYC).", "r²SCAN+rVV10 single point with independent-particle optics (70 atoms, 30 k-points, 240 bands, k·p interpolation between the k-points): 42 s on 16 vCPUs (AMD EPYC).", "r²SCAN+rVV10 single point with independent-particle optics (70 atoms, 30 k-points, 1 k-point for the optics, 100 empty bands): 24 s on 16 vCPUs (AMD EPYC).", "Together these used 31 vCPU-minutes."]}}